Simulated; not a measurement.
{"title": "Diffusion of Re through orthorhombic MoN, by Mo vacancies", "series": ["Guests in orthorhombic MoN, on the Mo site", "Re in conducting nitrides, on a metal's site"], "method": "Plane-wave PAW DFT in our DFT code, in a neutral periodic cell of the ideal crystal, of fixed size, at 0 K, with no zero-point energy or spin–orbit coupling. The learned potential PET-OMat-S 1.0 proposed starting structures, and gives none of the values. r²SCAN relaxed them with quicker settings: a 2×2×2 k-mesh, a smearing of 0.2 eV, coarser grids, larger cores for a host's late metals, and plane waves that fade out around 390 eV. r²SCAN's energies are single points at those structures, on a 7×7×6 mesh (interpolated from a coarser one) with that cutoff at 510 eV and a search for lower electronic and magnetic states, and are extrapolated from a smearing of 0.1 eV to none. PBEsol, RPBE and optB86b-vdW gave single points on the coarse mesh, with spin only where r²SCAN has moments and with those structures stretched to each one's own lattice, and take r²SCAN's correction for the mesh.", "search": "The potential found 23 forms and tried 89 paths between them. r²SCAN then made 21 relaxations, screened the saddles that could matter by single points, and made 14 climbing-image elastic bands, from bent starts. No saddle's vibrations were calculated. The search allows one vacancy, within 4.8 Å of the guest, and at most one host atom on a wrong site, so it leaves out clusters of vacancies. This is diffusion through the perfect lattice, while in a real film grain boundaries are often much faster.", "definitions": "The migration barrier is the highest saddle of the lowest path found on which the guest can travel without end, over the defect's lowest form. The pair has to travel as a whole, so the vacancy must also get round the guest, or leave it and come back. A binding energy is positive where the two attract. The activation energies are the highest saddle over the lone guest on its site, with and without the cost of making the vacancy, and hold at low temperature while few guests are paired. But where a vacancy costs less than the binding energy, most guests on these sites are paired in equilibrium, so the one with equilibrium vacancies counts from the pair, and equals the migration barrier. Clusters aren't allowed for. A guest that prefers another sort of site has to pay that difference too. A removed host atom goes to a reservoir at either of two limits. Each is where the host meets that pure element (body-centred cubic Mo; N₂ gas) or, if that comes first, where the other element's vacancies cost nothing. Each method has its own limits, which are named as in r²SCAN. These are outer bounds, which ignore antisites, the host's other compounds and any that the guest would form. A relaxation volume is by how much the defect would swell the crystal at a fixed shape (which the bulk modulus also assumes), and directions are on the conventional cell's three axes.", "known_errors": "Against measurements, the main method's activation energies with equilibrium vacancies, taken at a pure element's chemical potential or midway between the two and not at these records' narrower limits, were 51% off on average (2.25 eV, and at worst 101% too high, for Mo in MoSi₂) for 10 cases in TiC, ZrC, NbC, NiAl, MoSi₂, TiSi₂, CoSi₂ and TiN, and 9 were too high. That misses our mark for the values. The other functionals erred alike. The cell's size and the search's limits explain a part. The rest, which wasn't tested, is probably that real samples are off stoichiometry, and diffuse by clusters of defects or along boundaries. So diffusion in a real film may be many decades faster. The barrier wasn't checked apart from the other terms. In tests, a final mesh 1.6 times as dense moved 9 barriers by 0.01 eV on average (0.4% of their size, and 0.03 eV at most), and 21 vacancies' formation energies by 0.03 eV on average (1.4% of their size, and 0.13 eV at most). Cells of twice the size moved 14 barriers by 0.09 eV on average (3.0% of their size, and 0.39 eV at most), and 12 vacancies' formation energies by 0.07 eV on average (2.3% of their size, and 0.29 eV at most). VASP in our DFT code's place moved 7 barriers by 0.01 eV on average (0.3% of their size, and 0.02 eV at most), and 4 vacancies' formation energies by 0.01 eV on average (0.3% of their size, and 0.02 eV at most). The search can miss a lower path or form. Of 53 routes that a test searched again, twice as hard and with other potentials, 4 ended with a saddle or a resting form over 0.1 eV lower, and 2 with one that much higher, by up to 23% of the barrier. Binding energies are less sure in proportion. The denser mesh moved 7 of them by 0.03 eV on average (9% of their size, and 0.06 eV at most), and the larger cells moved 10 by 0.04 eV (10%, and 0.14 eV at most).", "doubts": ["Some of these results are doubtful; see the notes after them."], "host": {"name": "orthorhombic MoN", "structure": "MnP type, a distortion of the NiAs stacking, as a model of the hexagonal δ phase, which is unstable at 0 K in r²SCAN", "space_group": "Pnma (62)", "r²SCAN lattice constants, Å": [5.619, 2.854, 5.016], "r²SCAN bulk modulus, GPa": 355, "supercell": "96 sites, at least 10.24 Å from their images", "formation energy, eV per atom": {"r²SCAN": -0.51, "PBEsol": -0.61, "RPBE": -0.22, "optB86b-vdW": -0.59}, "r²SCAN mean Bader charges, e": {"Mo": 1.48, "N": -1.48}, "r²SCAN chemical potentials, in eV from the pure elements'": {"Mo-rich": {"Mo": 0.0, "N": -1.03}, "N-rich": {"Mo": -1.03, "N": 0.0}}}, "values": {"migration barrier, eV": {"r²SCAN": 2.71, "PBEsol": 3.16, "RPBE": 2.73, "optB86b-vdW": 3.01}, "vacancy's formation energy, eV": {"against pure Mo": {"r²SCAN": 1.04, "PBEsol": 1.07, "RPBE": 0.53, "optB86b-vdW": 1.07}, "Mo-rich": {"r²SCAN": 1.04, "PBEsol": 1.07, "RPBE": 0.53, "optB86b-vdW": 1.07}, "N-rich": {"r²SCAN": 0.01, "PBEsol": 0.0, "RPBE": 0.09, "optB86b-vdW": 0.0}}, "activation energy with equilibrium vacancies, eV": {"Mo-rich": {"r²SCAN": 3.54, "PBEsol": 3.95, "RPBE": 3.03, "optB86b-vdW": 3.82}, "N-rich": {"r²SCAN": 2.71, "PBEsol": 3.16, "RPBE": 2.73, "optB86b-vdW": 3.01}}, "binding energy of the lowest pair, eV": {"r²SCAN": 0.21, "PBEsol": 0.28, "RPBE": 0.23, "optB86b-vdW": 0.26}, "activation energy at a fixed concentration of vacancies, eV": {"r²SCAN": 2.5, "PBEsol": 2.88, "RPBE": 2.5, "optB86b-vdW": 2.75}, "r²SCAN binding energy of a pair 4.04 Å apart, partly with the quicker settings, eV": 0.04, "the path's highest hop that moves the guest": {"in which": "the guest moves 1.32 Å", "its top over the lowest pair, eV": {"r²SCAN": 2.37, "PBEsol": 2.51, "RPBE": 2.16, "optB86b-vdW": 2.39}}, "directions": "That barrier is for travel along [1 0 0] or any equivalent. A vacancy that goes further than 4.8 Å from the guest wasn't tried, and might open more directions at that barrier.", "migration barrier in all three dimensions (an upper bound), eV": {"r²SCAN": 3.19, "PBEsol": 3.4, "RPBE": 2.99, "optB86b-vdW": 3.23}, "agreement": "r²SCAN, PBEsol, RPBE and optB86b-vdW put the migration barrier from 2.71 to 3.16 eV, a spread of 17% of r²SCAN's value."}, "rates": {"about": "Each is log₁₀ of a rate in s⁻¹, as ν exp(−E/kT) with that functional's energy. ν is 4.3 THz, the frequency in a sine-shaped well of the limiting hop's r²SCAN height, length and mass. That leaves out the entropy and the number of equivalent hops, which can add two or more decades, and an error of 0.1 eV is 0.75 decades at 400 °C.", "one pair's passages over the highest saddle": {"100 °C": {"r²SCAN": -24.0, "PBEsol": -30.1, "RPBE": -24.3, "optB86b-vdW": -28.0}, "400 °C": {"r²SCAN": -7.7, "PBEsol": -11.0, "RPBE": -7.8, "optB86b-vdW": -9.9}, "800 °C": {"r²SCAN": -0.1, "PBEsol": -2.2, "RPBE": -0.2, "optB86b-vdW": -1.5}}}, "the lowest form, in r²SCAN": {"form": "The guest is on a site of Mo, 0.11 Å from its centre. Empty site: Mo (2.7 Å from the guest).", "guest's nearest atoms' distances, Å": {"N": [2.05, 2.1, 2.12, 2.22, 2.23, 2.25], "Mo": [2.66]}, "guest's Bader charge, e": 1.47, "guest's Bader volume, Å³": 11.7, "guest's moment, μB": 0.0, "relaxation volume, Å³": -6.2, "atoms around the guest (x y z from it, Å)": "N 1.33 -0.03 1.56; N 1.25 1.36 -0.99; N 1.21 -1.46 -0.96; N -1.36 -0.03 -1.76; N -1.59 1.39 0.71; N -1.56 -1.48 0.67; Mo -0.08 1.45 2.23; Mo -0.08 -1.52 2.21; Mo -0.08 2.73 -0.02; Mo -2.92 -0.03 -0.27; Mo -0.09 -2.94 -0.03; Mo -0.07 1.35 -2.76; Mo -0.07 -1.44 -2.77; N -1.41 -0.03 3.17"}, "the highest saddle, in r²SCAN": {"on a hop in which": "an atom of Mo moves 2.7 Å", "that atom's nearest atoms' distances, Å": {"N": [1.98, 2.0, 2.34, 2.36], "Mo": [2.52]}, "guest's nearest atoms' distances, Å": {"N": [2.1, 2.11, 2.11, 2.17, 2.19, 2.23], "Mo": [2.6, 2.63, 2.71]}, "guest's Bader charge, e": 1.48, "guest's Bader volume, Å³": 11.4, "guest's moment, μB": 0.01, "relaxation volume, Å³": -2.0, "atoms around the guest (x y z from it, Å)": "N -1.35 1.46 0.67; N -1.01 0.15 -1.84; N -1.48 -1.35 0.67; N 1.58 0.03 1.50; N 1.39 -1.37 -1.01; N 1.38 1.47 -0.95; Mo 0.07 -1.32 2.23; Mo 0.08 1.42 2.21; Mo 0.05 -2.71 -0.02; Mo 2.89 0.03 -0.30; Mo 0.05 2.93 0.02; Mo 0.03 -1.46 -2.83; Mo 0.12 1.57 -2.81; Mo -2.85 -0.54 -1.47; N -1.23 0.05 3.23"}, "path": {"about": "Energies here are r²SCAN's with the quicker settings, over form A, which is the lowest with the final ones. These hops can be repeated without end, and each round advances the guest by 2.81 Å along [1 0 0] on average.", "forms": {"A": {"energy, eV": 0.0, "form": "The guest is on a site of Mo, 0.11 Å from its centre. Empty site: Mo (2.7 Å from the guest)."}, "B": {"energy, eV": 0.18, "form": "The guest is on a site of Mo, 0.06 Å from its centre. Empty site: Mo (4.0 Å from the guest)."}, "C": {"energy, eV": 2.12, "form": "The guest is on a site of Mo, 0.1 Å from its centre. Empty or shared sites: Mo (3.2 Å from the guest), Mo (4.1 Å from the guest). An atom of Mo (3.4 Å from the guest) lies off the sites, 1.9 Å from an atom of N."}, "D": {"energy, eV": 0.15, "form": "The guest is on a site of Mo, 0.08 Å from its centre. Empty site: Mo (3.1 Å from the guest)."}, "E": {"energy, eV": 2.1, "form": "The guest is on a site of Mo, 0.09 Å from its centre. Empty or shared sites: Mo (3.2 Å from the guest), Mo (4.1 Å from the guest). An atom of Mo (3.4 Å from the guest) lies off the sites, 1.9 Å from an atom of N."}, "F": {"energy, eV": 0.19, "form": "The guest is on a site of Mo, 0.05 Å from its centre. Empty site: Mo (4.0 Å from the guest)."}, "G": {"energy, eV": 0.03, "form": "The guest is on a site of Mo, 0.13 Å from its centre. Empty site: Mo (2.7 Å from the guest)."}, "H": {"energy, eV": 1.89, "form": "The guest lies off the sites, 1.4 Å from the nearest. Empty sites: Mo (1.4 Å from the guest), Mo (1.4 Å from the guest)."}}, "hops": [{"from": "A", "to": "B", "in which": "an atom of Mo moves 2.69 Å", "top, eV": 2.71}, {"from": "B", "to": "C", "in which": "an atom of Mo moves 1.27 Å", "top, eV": 2.24}, {"from": "C", "to": "D", "in which": "an atom of Mo moves 1.33 Å", "top, eV": 2.48}, {"from": "D", "to": "E", "in which": "an atom of Mo moves 1.27 Å", "top, eV": 2.2}, {"from": "E", "to": "F", "in which": "an atom of Mo moves 1.35 Å", "top, eV": 2.49}, {"from": "F", "to": "G", "in which": "an atom of Mo moves 2.7 Å", "top, eV": 2.74}, {"from": "G", "to": "H", "in which": "the guest moves 1.29 Å", "top, eV": 2.07}, {"from": "H", "to": "A", "in which": "the guest moves 1.32 Å", "top, eV": 2.35}]}, "notes_on_the_results": {"doubts": ["With the quicker settings the perfect supercell distorts by itself, and gains 0.07 eV. Its defects may distort it differently, so their energies are uncertain by about that much."]}, "run_times": ["r²SCAN relaxation of the perfect supercell, in our DFT code (96 atoms): 48 s on 16 vCPUs (AMD EPYC).", "r²SCAN single points at the full cutoff, on the fine mesh with a search for lower electronic states, and on the coarse mesh, in our DFT code, 2 runs (95 to 96 atoms): 509 to 607 s each on 16 vCPUs (AMD EPYC).", "single points in PBEsol, RPBE, optB86b-vdW, in our DFT code, 2 runs (95 to 96 atoms): 63 to 98 s each on 8 vCPUs (AMD EPYC).", "relaxations of a reference crystal or molecule in each functional, in our DFT code, 8 runs (1 to 8 atoms): 6 to 66 s each on 8 vCPUs (AMD EPYC).", "a search for forms and paths with the learned potential PET-OMat-S 1.0, which only proposes structures (95 atoms): 1,136 s on 8 vCPUs (AMD EPYC).", "a stretch of the search for the lowest path, which is many r²SCAN relaxations and elastic bands, in our DFT code (95 atoms): 699 s on one H100.", "r²SCAN single points at the full cutoff, on the fine mesh with a search for lower electronic states, and on the coarse mesh, in our DFT code, 8 runs (95 to 96 atoms): 22 to 38 s each on one H100.", "single points in PBEsol, RPBE, optB86b-vdW, in our DFT code, 2 runs (95 to 96 atoms): 11 to 104 s each on one H100.", "a search for single sites' forms with the learned potential PET-OMat-S 1.0, which only proposes structures, 2 runs (95 to 96 atoms): 55 to 493 s each on 4 vCPUs (AMD EPYC).", "r²SCAN relaxations of one site, in our DFT code, 2 runs (95 to 96 atoms): 68 to 188 s each on 8 vCPUs (AMD EPYC, AMD EPYC 9755)."]}